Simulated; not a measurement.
{"formula": "MgHgZn2Se4", "space_group": "I-42m", "property": "band gap", "method": {"name": "HSE06, without phonons or spin–orbit coupling, but for the values that name the coupling", "program": "dft", "known_error": "In our tests on 150 semiconductors to which it gave 1 to 4 eV, HSE06 missed the measured gap by 0.3 eV on average, and was up to about 1 eV too narrow in ionic ones."}, "notes": ["The change that spin–orbit coupling makes to the gap is from HSE06 made self-consistent with it.", "In our tests on 16 gaps under 4 eV, HSE06 with the coupling was 0.2 eV narrower than measured on average, and it can be 1 eV narrower in an ionic crystal."], "structure": {"cell": {"a": 5.791, "c": 11.837}, "sites": [["Mg", "2a", 0, 0, 0], ["Hg", "2b", 0, 0, 0.5], ["Zn", "4d", 0, 0.5, 0.25], ["Se", "8i", 0.2421, 0.2421, 0.1353]], "relaxed_in": "r²SCAN+rVV10", "starting_structure": "a calculated one from the Alexandria database"}, "values": {"band_gap_eV": 1.98, "gap_type": "direct", "valence_top_at": "Γ", "conduction_bottom_at": "Γ", "least_direct_gap_eV": 1.98, "band_gap_with_spin_orbit_eV": 1.85, "least_direct_gap_with_spin_orbit_eV": 1.85}, "ground_state": {"method": "r²SCAN+rVV10", "program": "dft", "energy_above_hull_meV_per_atom": 29, "band_gap_eV": 1.45, "band_gap_with_spin_orbit_eV": 1.34, "magnetic_order": "none"}, "run_times": {"this_property": ["HSE06 single point, 2 runs (8 atoms): 9 s (16 k-points) and 35 s (75 k-points) on 16 vCPUs (AMD EPYC).", "HSE06+SOC single point (8 atoms, 16 k-points): 69 s on 16 vCPUs (Intel Xeon).", "Together these used 30 vCPU-minutes."]}}